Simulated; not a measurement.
{"title": "Selective deposition: Hf(NMe₂)₄ [tetrakis(dimethylamido)hafnium] on a layer of the inhibitor Si(nPr)Cl₃ [trichloro(propyl)silane] on bare Ru(0001)", "layer": {"each_molecule_binds_by": "Si(nPr)Cl₃ → SiC₃H₇Cl* + 2 Cl*", "molecules_in_the_full_cell": 2, "molecules_per_nm2": 1.3, "note": "The layer is taken as given here, whether or not it would form and last at a process's temperature."}, "notation": "A star marks what is bound to the surface, and an inhibitor's group is written as its formula in square brackets.", "series": [{"series": "Selective deposition: Hf(NMe₂)₄ [tetrakis(dimethylamido)hafnium] on a layer of Si(nPr)Cl₃ [trichloro(propyl)silane] on each surface", "what_changes": "the surface"}, {"series": "Selective deposition: each precursor on a layer of Si(nPr)Cl₃ [trichloro(propyl)silane] on bare Ru(0001)", "what_changes": "the precursor"}, {"series": "Selective deposition: Hf(NMe₂)₄ [tetrakis(dimethylamido)hafnium] on a layer of each inhibitor on bare Ru(0001)", "what_changes": "the inhibitor"}], "method": {"slab": "The slab was cut from the bulk crystal, with 4 atomic layers. The lowest 2 are held at the bulk's places. Its pattern was then repeated in a wider cell. Learned potentials proposed the layer's packing. For this record DFT relaxed all but the 50 held atoms of the slab's 128 (Ru₁₀₀Si₂C₆H₁₄Cl₆), in a periodic cell of 13.49 by 13.49 Å at 120° (1.57 nm²) that is 27.5 Å high. Those atoms and that height are the full layer's.", "dft": "Plane-wave PAW DFT, with a cutoff of 510 eV (around which the plane waves fade out), a 2×2 mesh of k-points shifted from Γ by 0.5 and 0.5 of a step, Gaussian smearing of 0.2 eV and a dipole correction. Each gas is one molecule in a box, at the same cutoff. Structures were converged on r²SCAN+rVV10's own forces, to 0.05 eV/Å, or at worst 0.1, unless a doubt says otherwise, by our optimiser, in which a learned potential only chooses the next point. Each energy is then a single point with a search for lower electronic states, magnetic ones included. The values in optB88-vdW and rev-vdW-DF2 are such single points on r²SCAN+rVV10's structures, and not those methods' own minima or saddles.", "search": "The structures were proposed by the potential PET-MAD (PET-MAD-S 1.6, learned from r²SCAN without spin), with D3(BJ) added. For binding, the whole precursor was dropped on the layer from up to 32 starts, and the lowest were briefly annealed with the layer. A reaction's own start counts as bound too, unless the potential's way in to it has a hump that would hinder it. A lower start behind such a hump is noted, or listed as a reaction if it binds by over 1.8 eV. Each search's energies count from the lowest, in DFT, of a few forms of the layer alone, among them any lower one that it had itself made. These reactions were searched, unless a note says otherwise: the sort that is fastest on the clean face and up to two others, at the roomiest places that the layer leaves, and the likeliest of a few sorts of attack on the inhibitor. For each, the precursor was lowered into the layer from up to 32 starts, held with its bonds half made, and annealed. The lowest structures were climbed to saddles, or scanned along those bonds. Where the top was low, the precursor was also drawn back out by stages, to look for a higher point on its way in. DFT then converged the best path's top and its products, but didn't follow the path between them. A saddle has a negative curvature in DFT along the reacting bonds, and may have soft unstable motions besides. Where none was reached, the top is a structure that springs held, without the springs' energy, which can lie above or below the true saddle. Where the way in has a top too, the values are for the one whose free energy at 500 K is estimated to be higher, and each rate takes whichever is higher by its own method and temperature. A second learned potential also annealed some of the best structures, and its structure is used where DFT found that clearly lower. A lower pose or path, or another reaction altogether, may exist.", "states": "All of these are r²SCAN+rVV10's, unless a key names another method. An atom's number is its place in the cell, and a bonded neighbour is any atom within about 1.3 times the sum of the covalent radii, which at a saddle can be a mere contact. Energies count from the surface before the step, with any arriving gas far away. The dipole is the whole cell's, and is positive where its positive end is on top. The room above a site is the mean distance to the inhibitors' nearest heavy atom from points 1.5, 3 and 4.5 Å above it, each counted up to 6 Å. Positions are those of the precursor and the atoms that hold it, with the vacuum along +z.", "rates": "Rates are by transition-state theory, from each named method's energies on r²SCAN+rVV10's structures, with a value for each temperature. The spread is the range of the methods' logarithms. rev-vdW-DF2 and optB88-vdW are close kin, so their agreement shows little. Gases are ideal, with their translation, rigid rotation, symmetry number and spin. Estimated vibrations come from a rule of ours, which turns a gas's rigid motions into soft vibrations and is fitted to calculated ones, so their prefactors are only typical ones. On 919 calculated states, most of them outside that fit, it misses the free energy's thermal part by 12% on average (about 13-fold in a rate at 280 °C), and by far more with bulky ligands, so it's shifted to match a like calculated state where there is one. For a bulky precursor that is bonded or reacting on an insulator's layer, that shift instead comes from fits of ours to how tightly its structure is held, made on about 4,000 calculated states. With each face left out in turn, they miss those states' thermal part by 5% on average (about threefold in a rate at 250 °C). They're less sure in the most crowded states, and at a top that is no saddle. On a conductor's layer the same fits are used, and are less sure, since they were made on insulators. They're corrected there by half of their mean miss on the clean face, for that precursor or else for others. Every site is taken to cover 0.2 nm², to match the calculated one, to ignore its neighbours and to trap each molecule that strikes it while it's empty. Desorption follows from that by detailed balance. “At once” marks a constant over kT/h, about 10¹³ s⁻¹, where this theory fails and no spread is given. A reaction's rate is how fast an unreacted site is converted for good, if that were its only reaction. A product can fall back until its by-product leaves, or until a further step uses it up, which is assumed to take a second. Only the time that a site spends unreacted is counted, so a rate can exceed that step's. An H atom that splits off an arriving molecule on a metal is assumed not to return. The rate includes the wait for a molecule, so it can't exceed the collisions, and methods that all reach that limit may still differ on the barrier. Tunnelling, other conformers and a weakly bound molecule's free gliding are left out, so the spread isn't the whole error. These are single steps on an ideal face, and not rates of growth."}, "known_errors": ["This method's transition states missed our check against measurements: r²SCAN+rVV10 put 18 of 19, mostly of small molecules on silicon and metals, lower against the gas than experiments do, and was off by 0.38 eV on average (76% of their mean size, or 3.7 decades in a rate at 250 °C), and rev-vdW-DF2 by 0.30 eV (59%). A second check judged r²SCAN+rVV10's mean errors by pass marks that we fixed beforehand. Its measurements are mostly of small molecules, and its desorptions mostly of weakly bound ones, near 200 K. The 55 free-energy barriers to desorption from metals were 22% off, mostly too high, which passes, but is no better than guessing one value for all (rev-vdW-DF2 was 30% off, mostly too low, and misses). Without Au and Ag r²SCAN+rVV10's error is 32%, which would miss. The 31 on bare oxides and graphite were 18% off, which passes (rev-vdW-DF2 was 29% off, and misses). The 20 prefactors of desorption were 1.5 decades off, mostly too high, which only just passes, but is no better than guessing one value for all. The 16 free-energy barriers to a first reaction on metals were 26% off, mostly too low, which misses (rev-vdW-DF2 was 26% off, mostly too low, and misses). The 14 free-energy barriers to a layer's decomposition on metals were 51% off, mostly too high, which misses, and is no better than guessing one value for all (rev-vdW-DF2 was 50% off, and misses). The worst was four times too high, in a perfect layer that left its fragments no free site, and 3 more layers gave no value. The 10 chances that a precursor reacts at a collision were 4.2 decades off, too high in 8, which misses, and is no better than guessing one value for all (rev-vdW-DF2 was 4.0 decades off, too high in 8, and misses). About half of those references are our estimates from the dose that saturates a face, whereas the calculation is for its best site. The 12 chances that H₂ or CH₄ reacts at a collision with a metal were 1.6 decades off, too high in 12, which passes (rev-vdW-DF2 was 1.0 decades off, too high in 10, and passes). The 43 full layers' densities were 27% off, which misses. On metals the outcome was right for 42 of 43 molecules that react on heating, and 18 of 27 that leave whole, which misses. Another 5 of its slowest cases hadn't ended. No rate was checked for a precursor of Mo, Ru or Hf, on a native oxide, or for any precursor on a layer.", "The layer is one packing in a small periodic cell, on an ideal slab, and a missing molecule repeats in every cell. A real layer has a range of gaps, and boundaries and dirt, and can spread aside to make room. A co-reactant can also change it, as by hydrolysing a silane's remaining ligands. So these numbers don't say whether a real film grows. No barrier in a layer has been checked against a measurement.", "Forty cases on layers were searched again, from another seed and with twice the effort. In r²SCAN+rVV10, 76 bound states moved by 0.06 eV on average (5% of the binding), and three were lower by 0.2 to 0.9 eV. 126 reactions' tops moved by 0.15 eV (13% of their mean distance from the gas's level): 12 were lower by 0.2 to 1.3 eV, and 14 higher by 0.2 to 1.0. So the fastest rate at 250 °C moved over a hundredfold on 17 of 75 faces. Both searches share their potentials and their rules for sites, and can miss the same path.", "Outside the rates, energies are electronic ones, extrapolated to no smearing, with no zero-point, thermal or entropy terms and no spin–orbit coupling. They hold for this slab and coverage, and the slab's size wasn't varied for this case.", "These are calculated steps on ideal slabs, and no forecast of whether or where a film grows, even where the methods agree. A rule that we built on such steps called 22 of 50 published cases of selective deposition rightly (44%), where always saying “no selectivity” gets 25."], "on_the_full_layer": {"the_layer_alone": {"room_above_the_roomiest_site_Å": 3.5, "work_function_eV": 4.51, "dipole_e_Å": 0.55}, "binding": {"doubts": ["Some of these results are doubtful; see the notes after them."], "value": {"quantity": "adsorption energy of the whole precursor, which is negative where it binds", "eV": {"r²SCAN+rVV10": -1.83, "optB88-vdW": -1.6, "rev-vdW-DF2": -1.33}, "agreement": "The slab's 3 methods with dispersion agree on the sign, and span 0.50 eV, or 27% of r²SCAN+rVV10's value."}, "held_by": "bonding of its N to the face's Ru", "shortest_distances_Å": {"its N to the face's Ru": 2.3}, "height_of_its_Hf_above_the_undisturbed_layer's_highest_heavy_atom_Å": -1.9, "bader_charge_of_the_bound_molecule_e": 0.23, "notes_on_the_results": {"doubts": ["The search moved inhibitors by up to 1.5 Å across the face, and the energies include that. No barrier to those moves was calculated, so the layer may block more than this shows."]}}, "reactions": [{"sort": "scission of one of its C–H bonds", "equation": "Hf(NMe₂)₄ → C₈H₂₃HfN₄* + H*, by C–H scission", "outcome": "DFT converged a saddle, which in the learned potential leads from the whole precursor to the products. On the way in between the inhibitors, the potential found no hump that lay above both its own top of the reaction and a level 1.1 eV under the gas.", "values": [{"quantity": "energy of the saddle, from the layer and the gas apart", "eV": {"r²SCAN+rVV10": -1.4, "optB88-vdW": -1.09, "rev-vdW-DF2": -0.93}, "agreement": "The slab's 3 methods with dispersion agree on the sign, and span 0.47 eV, or 34% of r²SCAN+rVV10's value."}, {"quantity": "barrier, from the bound precursor to the saddle", "eV": {"r²SCAN+rVV10": 0.43, "optB88-vdW": 0.51, "rev-vdW-DF2": 0.4}, "agreement": "The slab's 3 methods with dispersion span 0.11 eV, or 26% of r²SCAN+rVV10's value."}, {"quantity": "that top less the same reaction's on the clean face, each from its own reactants apart, in its own cell and at its own best site, which needn't be the same one", "eV": {"r²SCAN+rVV10": 2.18, "optB88-vdW": 1.64, "rev-vdW-DF2": 1.9}, "agreement": "The slab's 3 methods with dispersion agree on the sign, and span 0.54 eV, or 25% of r²SCAN+rVV10's value."}, {"quantity": "reaction energy with all the products on the surface, from the layer and the gas apart", "eV": {"r²SCAN+rVV10": -2.25, "optB88-vdW": -1.83, "rev-vdW-DF2": -1.72}, "agreement": "The slab's 3 methods with dispersion agree on the sign, and span 0.53 eV, or 24% of r²SCAN+rVV10's value."}], "states": [{"state": "the reaction's top", "energy_eV": -1.4, "lengths_Å": {"C132–H136": 1.5, "H136–Ru82": 1.72, "C132–Ru82": 2.29}, "height_of_its_Hf_above_the_undisturbed_layer's_highest_heavy_atom_Å": -2.5, "bonded_neighbours_Å": {"Ru82": "H136 1.72, C132 2.29, 9 Ru at 2.57 to 2.76", "C132": "H137 1.09, H138 1.09, N131 1.44, Ru82 2.29", "H136": "Ru82 1.72"}, "bader_charges_e": {"Ru82": 0.1, "C132": 0.2, "H136": -0.04}, "work_function_eV": 3.93, "dipole_e_Å": 1.04}, {"state": "the products on the surface", "energy_eV": -2.25, "lengths_Å": {"C132–H136": 2.69, "H136–Ru82": 1.9, "C132–Ru82": 2.16}, "height_of_its_Hf_above_the_undisturbed_layer's_highest_heavy_atom_Å": -2.4, "bonded_neighbours_Å": {"Ru82": "H136 1.90, C132 2.16, 9 Ru at 2.58 to 2.76", "C132": "H138 1.09, H137 1.14, N131 1.44, Ru82 2.16, Ru78 2.45", "H136": "Ru86 1.77, Ru82 1.90, Ru87 2.00"}, "bader_charges_e": {"Ru82": 0.17, "C132": 0.11, "H136": -0.26}, "work_function_eV": 3.98, "dipole_e_Å": 0.99}], "positions_Å": {"the reaction's top": "Ru79 4.08 0.80 12.33; Ru82 8.06 3.13 12.35; Ru83 5.41 3.10 12.48; Ru99 5.41 -1.55 12.30; Hf129 4.85 1.79 15.56; C130 5.50 4.64 15.28; N131 5.99 3.44 14.57; C132 7.42 3.33 14.54; H133 6.30 5.10 15.86; H134 5.11 5.39 14.60; H135 4.68 4.38 15.96; H136 8.19 4.26 13.64; H137 7.78 2.32 14.69; H138 7.89 3.96 15.30; C139 6.94 2.80 17.66; N140 6.25 1.67 17.05; C141 6.68 0.48 17.76; H142 8.03 2.75 17.49; H143 6.59 3.76 17.27; H144 6.79 2.81 18.75; H145 6.17 -0.41 17.40; H146 6.48 0.57 18.84; H147 7.76 0.33 17.65; C148 3.23 3.19 17.84; N149 3.24 2.45 16.60; C150 1.89 2.14 16.16; H151 4.25 3.38 18.19; H152 2.70 2.64 18.63; H153 2.72 4.16 17.72; H154 1.90 1.68 15.16; H155 1.38 1.45 16.85; H156 1.28 3.05 16.08; C157 5.59 -1.09 15.09; N158 4.58 -0.24 15.58; C159 3.62 -0.92 16.43; H160 6.48 -0.55 14.77; H161 5.90 -1.86 15.82; H162 5.22 -1.74 14.22; H163 2.88 -0.22 16.82; H164 3.09 -1.72 15.90; H165 4.13 -1.39 17.29"}}], "not_searched": ["No further reaction was searched, since in the learned potential the precursor reacts freely with the face itself."], "rates": {"celsius": [150, 250, 350], "gas_pressure_Pa": 10, "log10_collisions_with_a_site_per_second": [4.1, 4.1, 4.0], "the_whole_molecule": {"vibrations": "estimated", "entropy_of_adsorption_J_per_mol_K_at_250_C_and_1_bar": -272, "desorption": {"log10_prefactor_per_second_at_250_C": 22.1, "arrhenius_activation_energy_eV_at_250_C": {"r²SCAN+rVV10": 1.8, "rev-vdW-DF2": 1.31, "optB88-vdW": 1.58}, "log10_rate_constant_per_second": {"r²SCAN+rVV10": [0.6, 4.7, 7.5], "rev-vdW-DF2": [6.5, 9.5, 11.5], "optB88-vdW": [3.3, 6.9, 9.3], "spread": [5.9, 4.8, 4.0]}}, "log10_share_of_sites_taken_if_it_did_not_react": {"r²SCAN+rVV10": [0.0, -0.7, -3.5], "rev-vdW-DF2": [-2.3, -5.4, -7.4], "optB88-vdW": [-0.1, -2.8, -5.3], "spread": [2.3, 4.7, 3.9]}}, "reactions": [{"equation": "Hf(NMe₂)₄ → C₈H₂₃HfN₄* + H*, by C–H scission", "note": "By r²SCAN+rVV10 at 250 °C its H could return within a second, so its rate holds only if that H is carried off.", "vibrations": "estimated", "over_its_transition_state_from_the_bound_molecule": {"log10_prefactor_per_second_at_250_C": 12.4, "arrhenius_activation_energy_eV_at_250_C": {"r²SCAN+rVV10": 0.38, "rev-vdW-DF2": 0.36, "optB88-vdW": 0.47}, "log10_rate_constant_per_second": {"r²SCAN+rVV10": [7.8, 8.7, 9.3], "rev-vdW-DF2": [8.1, 8.9, 9.5], "optB88-vdW": [6.8, 7.8, 8.6], "spread": [1.3, 1.1, 0.9]}}, "log10_reverse_rate_constant_per_second": {"r²SCAN+rVV10": [2.5, 4.5, 5.9], "rev-vdW-DF2": [3.3, 5.1, 6.4], "optB88-vdW": [3.8, 5.5, 6.7], "spread": [1.3, 1.0, 0.8]}, "log10_chance_that_a_colliding_molecule_reacts_before_it_leaves": {"r²SCAN+rVV10": [0.0, 0.0, 0.0], "rev-vdW-DF2": [0.0, -0.6, -2.0], "optB88-vdW": [0.0, 0.0, -0.8], "spread": [0.0, 0.6, 2.0]}, "log10_rate_per_site_per_second": {"r²SCAN+rVV10": [4.1, 4.1, 4.0], "rev-vdW-DF2": [4.1, 3.4, 2.1], "optB88-vdW": [4.1, 4.0, 3.2], "spread": [0.0, 0.7, 1.9]}}]}}, "on_the_layer_with_one_molecule_missing": {"the_layer_alone": {"room_above_the_roomiest_site_Å": 5.2, "work_function_eV": 4.69, "dipole_e_Å": 0.42}, "binding": {"doubts": ["Some of these results are doubtful; see the notes after them."], "value": {"quantity": "adsorption energy of the whole precursor, which is negative where it binds", "eV": {"r²SCAN+rVV10": -4.05, "optB88-vdW": -3.28, "rev-vdW-DF2": -3.24}, "agreement": "The slab's 3 methods with dispersion agree on the sign, and span 0.81 eV, or 20% of r²SCAN+rVV10's value."}, "held_by": "bonding of its Hf to the face's Ru and bonding of its N to the face's Ru", "shortest_distances_Å": {"its Hf to the face's Ru": 2.85}, "height_of_its_Hf_above_the_undisturbed_layer's_highest_heavy_atom_Å": -1.0, "bader_charge_of_the_bound_molecule_e": 0.14, "notes_on_the_results": {"doubts": ["The search moved inhibitors by up to 2.7 Å across the face, and the energies include that. No barrier to those moves was calculated, so the layer may block more than this shows."]}}, "reactions": [{"sort": "scission of one of its C–H bonds", "equation": "Hf(NMe₂)₄ → C₈H₂₃HfN₄* + H*, by C–H scission", "outcome": "DFT converged a saddle, which in the learned potential leads from the whole precursor to the products.", "doubts": ["Some of these results are doubtful; see the notes after them."], "values": [{"quantity": "energy of the saddle, from the layer and the gas apart", "eV": {"r²SCAN+rVV10": -3.56, "optB88-vdW": -2.74, "rev-vdW-DF2": -2.79}, "agreement": "The slab's 3 methods with dispersion agree on the sign, and span 0.82 eV, or 23% of r²SCAN+rVV10's value."}, {"quantity": "barrier, from the bound precursor to the saddle", "eV": {"r²SCAN+rVV10": 0.49, "optB88-vdW": 0.54, "rev-vdW-DF2": 0.45}, "agreement": "The slab's 3 methods with dispersion span 0.09 eV, or 18% of r²SCAN+rVV10's value."}, {"quantity": "that top less the same reaction's on the clean face, each from its own reactants apart, in its own cell and at its own best site, which needn't be the same one", "eV": {"r²SCAN+rVV10": 0.01, "optB88-vdW": -0.01, "rev-vdW-DF2": 0.04}, "agreement": "The slab's 3 methods with dispersion lie on both sides of zero, and span 0.05 eV."}, {"quantity": "reaction energy with all the products on the surface, from the layer and the gas apart", "eV": {"r²SCAN+rVV10": -4.51, "optB88-vdW": -3.56, "rev-vdW-DF2": -3.65}, "agreement": "The slab's 3 methods with dispersion agree on the sign, and span 0.95 eV, or 21% of r²SCAN+rVV10's value."}], "states": [{"state": "the reaction's top", "energy_eV": -3.56, "lengths_Å": {"C118–H122": 1.53, "H122–Ru83": 1.66, "C118–Ru83": 2.29}, "height_of_its_Hf_above_the_undisturbed_layer's_highest_heavy_atom_Å": -1.1, "bonded_neighbours_Å": {"Ru83": "H122 1.66, C118 2.29, 9 Ru at 2.60 to 2.78", "C118": "H123 1.09, H124 1.10, N117 1.44, Ru83 2.29", "H122": "Ru83 1.66"}, "bader_charges_e": {"Ru83": 0.07, "C118": 0.21, "H122": -0.04}, "work_function_eV": 3.69, "dipole_e_Å": 1.26}, {"state": "the products on the surface", "energy_eV": -4.51, "lengths_Å": {"C118–H122": 4.09, "H122–Ru83": 3.37, "C118–Ru83": 2.14}, "height_of_its_Hf_above_the_undisturbed_layer's_highest_heavy_atom_Å": -1.0, "bonded_neighbours_Å": {"Ru83": "C118 2.14, 9 Ru at 2.56 to 2.76", "C118": "H124 1.10, H123 1.13, N117 1.46, Ru83 2.14, Ru82 2.48", "H122": "Ru89 1.85, Ru84 1.87, Ru88 1.93"}, "bader_charges_e": {"Ru83": 0.12, "C118": 0.1, "H122": -0.29}, "work_function_eV": 3.7, "dipole_e_Å": 1.25}], "positions_Å": {"the reaction's top": "Ru83 5.44 3.11 12.34; Ru86 9.52 5.41 12.45; Ru87 6.65 5.44 12.41; Ru91 8.08 7.89 12.44; Hf115 7.96 6.24 14.78; C116 5.03 5.78 15.11; N117 6.16 5.05 14.54; C118 5.84 3.64 14.53; H119 4.87 5.48 16.15; H120 4.08 5.57 14.56; H121 5.18 6.86 15.07; H122 4.57 3.56 13.68; H123 6.72 2.99 14.57; H124 5.18 3.36 15.36; C125 8.44 7.09 17.76; N126 7.78 6.17 16.86; C127 7.18 5.10 17.62; H128 7.72 7.58 18.44; H129 8.98 7.87 17.23; H130 9.17 6.57 18.40; H131 6.72 4.35 16.97; H132 7.92 4.58 18.25; H133 6.40 5.47 18.30; C134 6.90 9.18 15.06; N135 8.05 8.38 14.63; C136 9.24 9.13 15.01; H137 5.95 8.69 14.82; H138 6.95 9.36 16.15; H139 6.89 10.18 14.57; H140 9.19 9.47 16.05; H141 9.34 10.08 14.42; H142 10.16 8.55 14.86; C143 9.51 4.02 15.31; N144 9.83 5.29 14.64; C145 11.11 5.79 15.14; H146 9.65 4.11 16.39; H147 10.12 3.20 14.94; H148 8.47 3.73 15.13; H149 11.29 6.81 14.81; H150 11.95 5.17 14.77; H151 11.14 5.76 16.24"}, "notes_on_the_results": {"doubts": ["The search moved inhibitors by up to 2.6 Å across the face, and the energies include that. No barrier to those moves was calculated, so the layer may block more than this shows."]}}], "not_searched": ["No further reaction was searched, since in the learned potential the precursor reacts freely with the face itself."], "note_on_the_rates": "The bound precursor hardly leaves at these temperatures, so its metal is taken up however slowly it then reacts.", "rates": {"celsius": [150, 250, 350], "gas_pressure_Pa": 10, "log10_collisions_with_a_site_per_second": [4.1, 4.1, 4.0], "the_whole_molecule": {"vibrations": "estimated", "entropy_of_adsorption_J_per_mol_K_at_250_C_and_1_bar": -311, "desorption": {"log10_prefactor_per_second_at_250_C": 24.1, "arrhenius_activation_energy_eV_at_250_C": {"r²SCAN+rVV10": 3.97, "rev-vdW-DF2": 3.16, "optB88-vdW": 3.2}, "log10_rate_constant_per_second": {"r²SCAN+rVV10": [-23.2, -14.1, -8.0], "rev-vdW-DF2": [-13.6, -6.3, -1.5], "optB88-vdW": [-14.0, -6.7, -1.8], "spread": [9.6, 7.8, 6.5]}}, "log10_share_of_sites_taken_if_it_did_not_react": {"r²SCAN+rVV10": [0.0, 0.0, 0.0], "rev-vdW-DF2": [0.0, 0.0, 0.0], "optB88-vdW": [0.0, 0.0, 0.0], "spread": [0.0, 0.0, 0.0]}}, "reactions": [{"equation": "Hf(NMe₂)₄ → C₈H₂₃HfN₄* + H*, by C–H scission", "vibrations": "estimated", "over_its_transition_state_from_the_bound_molecule": {"log10_prefactor_per_second_at_250_C": 13.3, "arrhenius_activation_energy_eV_at_250_C": {"r²SCAN+rVV10": 0.44, "rev-vdW-DF2": 0.4, "optB88-vdW": 0.49}, "log10_rate_constant_per_second": {"r²SCAN+rVV10": [8.1, 9.1, 9.8], "rev-vdW-DF2": [8.5, 9.4, 10.1], "optB88-vdW": [7.4, 8.6, 9.3], "spread": [1.1, 0.8, 0.8]}}, "log10_reverse_rate_constant_per_second": {"r²SCAN+rVV10": [1.6, 3.8, 5.3], "rev-vdW-DF2": [2.6, 4.6, 6.0], "optB88-vdW": [3.1, 5.1, 6.4], "spread": [1.5, 1.3, 1.1]}, "log10_chance_that_a_colliding_molecule_reacts_before_it_leaves": {"r²SCAN+rVV10": [0.0, 0.0, 0.0], "rev-vdW-DF2": [0.0, 0.0, 0.0], "optB88-vdW": [0.0, 0.0, 0.0], "spread": [0.0, 0.0, 0.0]}, "log10_rate_per_site_per_second": {"r²SCAN+rVV10": [4.1, 4.1, 4.0], "rev-vdW-DF2": [4.1, 4.1, 4.0], "optB88-vdW": [4.1, 4.1, 4.0], "spread": [0.0, 0.0, 0.0]}}]}}, "run_times": ["annealing of the layer with the learned potential PET-MAD and D3(BJ), 2 runs (114 to 128 atoms): 208 to 460 s each on 16 vCPUs (AMD EPYC, Intel Xeon).", "search for the precursor's poses on the layer with the learned potential PET-MAD and D3(BJ), 2 runs (151 to 165 atoms): 965 to 989 s each on 16 vCPUs (AMD EPYC).", "search for the precursor's reaction in the layer with the learned potential PET-MAD and D3(BJ), 2 runs (151 to 165 atoms): 1,775 to 2,754 s each on 16 vCPUs (AMD EPYC, Intel Xeon).", "r²SCAN+rVV10 relaxation of a molecule in the DFT code, with the learned potential PET-MAD choosing the steps (37 atoms): 169 s on 16 vCPUs (AMD EPYC).", "r²SCAN+rVV10 single point of a molecule in the DFT code, with a search for lower electronic states (37 atoms): 47 s on 16 vCPUs (AMD EPYC).", "r²SCAN+rVV10 relaxation, with the learned potential PET-MAD choosing the steps, 10 runs (114 to 165 atoms): 238 to 909 s each on 16 vCPUs (AMD EPYC, Intel Xeon).", "anneals by molecular dynamics, and relaxations with a learned potential, and not DFT, 5 runs (151 to 165 atoms): 134 to 169 s each on one shared H100.", "r²SCAN+rVV10 single point, with a search for lower electronic states, 8 runs (114 to 165 atoms): 1,371 to 4,869 s each on 16 vCPUs (AMD EPYC, Intel Xeon).", "r²SCAN+rVV10 search for a saddle in the DFT code, with the learned potential PET-MAD choosing the steps, 4 runs (151 to 165 atoms): 268 to 2,706 s each on 16 vCPUs (AMD EPYC, Intel Xeon).", "rev-vdW-DF2 single point, with a search for lower electronic states, 8 runs (114 to 165 atoms): 577 to 1,817 s each on 16 vCPUs (AMD EPYC, Intel Xeon).", "optB88-vdW single point, with a search for lower electronic states, 8 runs (114 to 165 atoms): 757 to 1,943 s each on 16 vCPUs (AMD EPYC, Intel Xeon).", "rev-vdW-DF2 single point of a molecule in the DFT code, with a search for lower electronic states (37 atoms): 23 s on 16 vCPUs (AMD EPYC).", "optB88-vdW single point of a molecule in the DFT code, with a search for lower electronic states (37 atoms): 24 s on 16 vCPUs (AMD EPYC)."]}